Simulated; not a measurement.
{"formula": "Fe6Co", "space_group": "C2/m", "property": "electric field gradients and quadrupole couplings", "method": {"name": "r²SCAN", "program": "dft", "known_error": "In our tests on 74 crystals, none a known magnet or with a U, 83 quadrupole couplings lay typically 10% from the measured ones, but small ones can be far off, and in four salts with nearly degenerate d orbitals Fe's Mössbauer splittings were mostly 1.6 to 3 times too large."}, "notes": ["The gradients are for atoms at rest. Vzz is the tensor's principal value of largest size. A coupling is the size of eQVzz/h, for the isotope's tabulated quadrupole moment Q (Stone, IAEA, INDC(NDS)-0833, 2021). A site's number counts its element's sites in the structure's order.", "The gradients are those of the magnetic state, whose order, uneven filling of the orbitals or slight distortion can give a site a gradient or an asymmetry that the structure's symmetry forbids. Where it makes a site's atoms differ, the largest is given. An NQR line leaves out the hyperfine field of that order, which would split it.", "The remaining notes are on the crystal's structure and ground state.", "r²SCAN puts the magnetic metals Cr, Fe and Co too low in energy beside many of their compounds, so one that has been made can seem unstable, most of all where that element is among its competing phases.", "r²SCAN can give a metal moments that are too large, or that the real one lacks, and can choose the wrong order."], "caution": "Some of these results are doubtful; see the notes after them.", "structure": {"cell": {"a": 9.049, "b": 2.841, "c": 6.37, "beta": 97.97}, "sites": [["Fe", "4i", 0.1433, 0, 0.4308], ["Fe", "4i", 0.2898, 0, 0.8591], ["Fe", "4i", 0.429, 0, 0.282], ["Co", "2a", 0, 0, 0]], "relaxed_in": "r²SCAN", "starting_structure": "a calculated one from the Alexandria database"}, "values": {"sites": {"Fe1": {"Vzz_1e21_V_per_m2": -0.47, "asymmetry": 0.8}, "Fe2": {"Vzz_1e21_V_per_m2": 1.21, "asymmetry": 0.8}, "Fe3": {"Vzz_1e21_V_per_m2": -0.43, "asymmetry": 0.24}, "Co": {"Vzz_1e21_V_per_m2": 0.74, "asymmetry": 0.68, "Vzz_axis": "along b", "isotope": "59Co", "quadrupole_coupling_size_MHz": 7.56, "highest_NQR_line_MHz": 1.54}}}, "ground_state": {"method": "r²SCAN", "program": "dft", "energy_above_hull_meV_per_atom": 1, "magnetic_order": "ferromagnetic"}, "notes_on_the_results": {"notes": ["By Löwdin's projections, Co's d orbitals hold 7.78 electrons, and dxy + dx²−y² − (dxz + dyz)/2 − dz² is +0.01, with z along the axis of Vzz. These counts move charge from anions to cations, so they compare only between sites with like neighbours, and to about 0.03 electron. A positive imbalance makes Vzz more positive, but uneven p orbitals, which aren't counted, often outweigh it.", "At Fe1, Fe2 and Fe3, a coarser mesh of k-points may change the gradient by up to a quarter, or by 0.04 × 10²¹ V/m² where it is small.", "Where the asymmetry is near 1, Vzz's sign and axis say little."]}, "run_times": {"this_property": ["r²SCAN single point with electric field gradients, 2 runs (7 atoms, spin-polarised): 1.8 min (2,400 k-points) and 3.5 min (5,400 k-points) on 16 vCPUs (AMD EPYC).", "r²SCAN single point (7 atoms, 1,152 k-points, spin-polarised): 51 s on 16 vCPUs (AMD EPYC).", "Together these used 99 vCPU-minutes."]}}